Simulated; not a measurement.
{"material": "amorphous Hf₆₄Zr₂₇Si₉ oxide", "family": "optical oxide films and glasses", "design": {"base": "Hf", "second": "Zr", "second_percent": 27, "third": "Si", "third_percent": 9, "fourth": null, "fourth_percent": 0}, "nominal_atomic_percent": {"Hf": 21.33, "O": 66.67, "Si": 3.0, "Zr": 9.0}, "method": "One cell of this glass, which learned potentials quenched from the melt and DFT then relaxed. One cell's values scatter about the glass's. Springs kept the hot anions from pairing. So fast a quench leaves more disorder than a real glass has, and the composition may really crystallise or unmix. VASP then calculated the cells in r²SCAN+rVV10 at one k-point, without spin. A cell counts as relaxed if no force is over 0.15 eV/Å. A learned potential proposes how the ions follow a strain or a field, and directions in which it slides are pinned. That can leave one cell's modulus a fifth too high. The moduli are Voigt's averages, an upper bound. Neighbours are counted within 1.32 times the cation's usual distance to its three nearest anions, and their means are over the cations. The mean bond length averages each kind of bond's median. The formation energy is from the elements' crystals and molecules, whose runs had their own cutoff and k-meshes, with no correction. The electrons' responses are plain r²SCAN's. The spectrum is of independent electrons on a finer mesh, with the empty bands raised by HSE06's shift. Tauc's line is fitted where α is 30,000 to 200,000 per cm, and no gap is given where it ends well below the cells' lowest transitions. The index is at 633 nm, from ε∞ in a finite field, with that spectrum's dispersion.", "check_against_measurements": {"summary": "Against measurements on dense films and bulk glasses of oxides and oxynitrides, this method's mean error, and its root-mean-square error in a change, were: density 1% low and 5% (45 cases); Young's modulus 18% low and 21% (29 cases); index 1% high and 3% (34 cases); dielectric constant κ 3% low and 37% (76 cases); Tauc gap 13% low and 23% (31 cases, and 1 with no value). Over amorphous materials of all sorts, they were 1% high and 2% for 50 bond lengths, and 1% high and 13% for 53 coordination numbers. No formation energy or thermal conductivity was compared.", "properties": {"density": {"bar": "met", "least_change_taken_as_resolved": "12%"}, "Young's modulus": {"bar": "missed, with an error in a change of 21% (23% among films), against a bar of 11% and 64% for predicting no change", "least_change_taken_as_resolved": "26%"}, "refractive index": {"bar": "missed, with an error in a change of 4.1% among films, against a bar of 3.5% and 19% for predicting no change", "least_change_taken_as_resolved": "7%"}, "dielectric constant κ": {"bar": "missed, with an error in a change of 37% (45% among films), against a bar of 15% and 90% for predicting no change", "least_change_taken_as_resolved": "57%"}, "Tauc gap": {"bar": "missed, with an error in a change of 23%, against a bar of 9% and 39% for predicting no change", "least_change_taken_as_resolved": "26%"}, "mean bond length": {"bar": "missed, with an error in a change of 2.7% among films, against a bar of 2% and 22% for predicting no change", "least_change_taken_as_resolved": "4%"}, "mean coordination number": {"bar": "missed, with an error in a change of 13% (15% among films), against a bar of 10% and 69% for predicting no change", "least_change_taken_as_resolved": "17%"}}}, "atoms_in_the_cell": {"Hf": 21, "O": 66, "Si": 3, "Zr": 9}, "density_g_per_cm3": 7.596, "youngs_modulus_gpa": 133.687, "mean_coordination": 6.273, "mean_bond_length_angstrom": 2.089, "formation_energy_ev_per_atom": -3.626, "static_dielectric_constant": 16.779, "refractive_index": 2.05, "tauc_gap_ev": 5.162, "bulk_modulus_gpa": 115.29, "shear_modulus_gpa": 51.153, "electronic_dielectric_constant": 4.078, "hse06_gap_between_levels_at_gamma_ev": 5.101, "failures": [], "structure_from_the_learned_potential": {"cubic_cell_side_angstrom": 10.774, "positions_angstrom": {"Hf": [[1.196, 1.841, 6.717], [7.215, 5.358, 9.622], [7.794, 9.536, 10.041], [0.749, 9.817, 5.3], [2.83, 7.432, 10.163], [4.51, 2.448, 8.745], [0.188, 9.627, 8.846], [4.719, 4.182, 0.668], [1.559, 5.353, 1.494], [6.325, 7.54, 1.377], [0.791, 1.838, 2.842], [3.108, 4.183, 4.355], [5.83, 1.522, 5.736], [3.232, 10.278, 7.916], [5.374, 4.688, 6.601], [9.393, 3.86, 1.384], [7.451, 6.996, 4.764], [6.364, 4.232, 3.375], [4.225, 9.995, 0.361], [10.073, 7.376, 0.296], [2.558, 7.335, 6.393]], "O": [[6.656, 7.698, 9.742], [9.449, 9.933, 4.585], [6.184, 5.72, 0.568], [10.371, 9.455, 0.037], [9.046, 6.306, 9.696], [4.981, 3.339, 4.953], [10.674, 3.141, 7.584], [10.254, 8.712, 2.438], [5.759, 3.749, 9.738], [2.647, 2.261, 3.542], [2.075, 3.471, 5.996], [10.286, 10.349, 6.863], [2.951, 6.547, 8.367], [9.111, 7.472, 6.002], [1.579, 8.927, 7.416], [10.319, 5.661, 1.346], [3.224, 5.616, 0.357], [0.855, 6.037, 6.932], [8.242, 8.127, 0.753], [1.248, 10.615, 3.409], [4.94, 0.157, 4.57], [8.33, 2.422, 8.453], [4.676, 0.78, 1.793], [3.956, 4.276, 7.952], [0.884, 3.405, 1.493], [6.017, 2.907, 7.271], [6.672, 8.261, 6.032], [2.385, 2.555, 8.371], [1.606, 8.136, 4.859], [7.54, 0.45, 5.906], [0.509, 7.478, 9.33], [1.336, 0.523, 8.61], [7.732, 8.343, 3.268], [4.476, 0.944, 7.17], [8.216, 4.577, 2.788], [10.092, 2.202, 10.543], [3.421, 2.85, 10.709], [9.211, 0.118, 9.131], [4.206, 8.853, 9.178], [6.952, 2.063, 3.829], [1.785, 5.27, 3.399], [1.18, 4.376, 9.833], [1.39, 7.409, 1.022], [8.69, 4.912, 7.657], [8.283, 0.012, 2.58], [6.223, 3.039, 1.604], [4.048, 8.674, 6.723], [4.438, 7.926, 0.718], [3.144, 9.602, 2.105], [4.367, 4.449, 2.691], [0.129, 1.568, 4.923], [8.677, 2.906, 5.859], [6.206, 6.443, 3.128], [3.742, 5.724, 5.663], [2.265, 0.233, 5.953], [9.133, 8.542, 8.397], [6.268, 9.807, 0.715], [6.172, 6.056, 7.847], [1.338, 0.869, 1.107], [2.204, 9.441, 10.399], [9.597, 2.243, 2.728], [6.866, 5.151, 5.241], [6.865, 9.752, 8.191], [4.084, 0.571, 9.605], [7.605, 1.039, 10.701], [8.243, 4.009, 10.643]], "Si": [[8.94, 9.388, 3.086], [8.829, 1.592, 9.738], [9.068, 3.357, 7.355]], "Zr": [[1.162, 9.57, 1.501], [1.971, 4.635, 8.012], [3.461, 0.352, 3.409], [8.372, 9.501, 6.68], [9.88, 6.629, 7.8], [1.434, 2.346, 10.258], [8.831, 1.423, 4.53], [5.696, 8.068, 7.941], [6.669, 1.103, 1.803]]}}, "structure_relaxed_by_dft": {"cubic_cell_side_angstrom": 10.767, "positions_angstrom": {"Hf": [[1.196, 1.836, 6.713], [7.204, 5.363, 9.625], [7.802, 9.528, 10.058], [0.738, 9.804, 5.297], [2.807, 7.422, 10.141], [4.513, 2.444, 8.731], [0.193, 9.627, 8.84], [4.712, 4.184, 0.659], [1.56, 5.361, 1.511], [6.305, 7.546, 1.369], [0.799, 1.839, 2.831], [3.112, 4.173, 4.351], [5.839, 1.536, 5.72], [3.236, 10.272, 7.886], [5.378, 4.689, 6.595], [9.4, 3.84, 1.376], [7.469, 6.987, 4.77], [6.367, 4.251, 3.364], [4.209, 9.981, 0.354], [10.063, 7.358, 0.298], [2.556, 7.333, 6.375]], "O": [[6.648, 7.693, 9.762], [9.443, 9.925, 4.585], [6.171, 5.715, 0.576], [10.33, 9.444, 0.036], [9.039, 6.303, 9.684], [4.987, 3.348, 4.943], [10.664, 3.135, 7.57], [10.236, 8.696, 2.438], [5.761, 3.752, 9.726], [2.653, 2.255, 3.552], [2.087, 3.475, 5.998], [10.28, 10.35, 6.868], [2.964, 6.548, 8.344], [9.126, 7.486, 6.0], [1.57, 8.927, 7.393], [10.317, 5.643, 1.338], [3.21, 5.607, 0.336], [0.862, 6.044, 6.916], [8.233, 8.102, 0.767], [1.232, 10.609, 3.406], [4.958, 0.161, 4.554], [8.321, 2.428, 8.451], [4.659, 0.775, 1.786], [3.971, 4.274, 7.957], [0.895, 3.406, 1.487], [6.026, 2.911, 7.26], [6.68, 8.238, 6.058], [2.396, 2.55, 8.344], [1.627, 8.143, 4.834], [7.538, 0.451, 5.91], [0.525, 7.476, 9.33], [1.331, 0.533, 8.6], [7.714, 8.341, 3.281], [4.473, 0.958, 7.152], [8.227, 4.567, 2.783], [10.084, 2.194, 10.543], [3.418, 2.843, 10.694], [9.197, 0.119, 9.118], [4.191, 8.848, 9.18], [6.954, 2.065, 3.826], [1.771, 5.256, 3.419], [1.175, 4.362, 9.795], [1.381, 7.403, 1.025], [8.686, 4.916, 7.64], [8.268, 0.011, 2.586], [6.212, 3.041, 1.602], [4.051, 8.677, 6.718], [4.414, 7.916, 0.718], [3.129, 9.588, 2.101], [4.355, 4.463, 2.68], [0.135, 1.563, 4.919], [8.661, 2.903, 5.85], [6.217, 6.426, 3.13], [3.738, 5.721, 5.664], [2.265, 0.232, 5.942], [9.133, 8.535, 8.409], [6.256, 9.789, 0.727], [6.159, 6.047, 7.865], [1.341, 0.868, 1.104], [2.183, 9.432, 10.392], [9.597, 2.227, 2.722], [6.873, 5.15, 5.243], [6.858, 9.742, 8.214], [4.05, 0.565, 9.585], [7.599, 1.031, 10.706], [8.238, 4.006, 10.635]], "Si": [[8.925, 9.382, 3.089], [8.816, 1.592, 9.736], [9.056, 3.359, 7.345]], "Zr": [[1.145, 9.559, 1.502], [1.987, 4.63, 7.983], [3.455, 0.337, 3.413], [8.36, 9.504, 6.702], [9.883, 6.624, 7.794], [1.442, 2.336, 10.232], [8.837, 1.416, 4.528], [5.685, 8.058, 7.956], [6.651, 1.109, 1.819]]}}, "run_times": ["melt and quench on the learned potential PET-MAD-S 1.6 (with VASP's single points, to correct its pressure), 6 runs (99 to 102 atoms): 3,005 to 9,600 s each on 4 vCPUs (AMD EPYC, Intel Xeon).", "r²SCAN+rVV10 relaxation in VASP, 6 runs (99 to 102 atoms): 366 to 2,588 s each on 16 vCPUs (AMD EPYC, Intel Xeon).", "r²SCAN response to a field in VASP, 4 runs (99 to 102 atoms): 2,023 to 4,869 s each on 16 vCPUs (AMD EPYC).", "r²SCAN+rVV10 force constants in VASP, 4 runs (99 to 102 atoms): 608 to 1,123 s each on 16 vCPUs (AMD EPYC).", "r²SCAN+rVV10 elastic constants in VASP, 6 runs (99 to 102 atoms): 1,065 to 5,858 s each on 16 vCPUs (AMD EPYC).", "HSE06 levels in VASP, 4 runs (99 to 102 atoms): 205 to 376 s each on 16 vCPUs (AMD EPYC).", "r²SCAN optical spectrum in VASP, 4 runs (99 to 102 atoms): 604 to 1,173 s each on 16 vCPUs (AMD EPYC)."]}